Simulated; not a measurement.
{"formula": "CaCo2Si2", "space_group": "I4/mmm", "property": "optical response and colour of a metal", "method": {"name": "r²SCAN", "program": "dft", "known_error": "In our tests on 21 metals, its reflectance near 633 nm missed the measured one by 4 percentage points in the median, but by 19 to 28 in copper, TiN and AuAl₂, and in an earlier test by 38 in VN."}, "notes": ["The spectrum is that of independent particles, without local fields or spin–orbit coupling. The free electrons' damping isn't calculated, but taken as 0.1 eV. The transitions between bands are smeared by 0.1 eV, and their lifetimes, which would smooth peaks and dips, are left out.", "A reflectance is a flat surface's at normal incidence, and the colour is that of its mirror reflection in daylight. They and ε are means over polarisations. The film is free-standing and has that mean ε, and the sunlight is AM1.5G. The sphere is far smaller than the wavelength, and a value for a range is a mean over photon energy. The dip is the lowest clear local minimum from 390 to 750 nm, and its place is only rough.", "The lowest plasmon is taken as the first energy at which ε₁ rises through zero with an ε₂ under 2, or under 5 if that zero is sharp. The strongest peak of energy loss can lie far higher. Over 8 eV ε₁ often grazes zero, so the plasmon can be many eV wide, and another zero could have counted. Its energy hasn't been tested against measurement."], "structure": {"cell": {"a": 3.865, "c": 9.891}, "sites": [["Ca", "2a", 0, 0, 0], ["Co", "4d", 0, 0.5, 0.25], ["Si", "4e", 0, 0, 0.3663]], "relaxed_in": "r²SCAN", "starting_structure": "a calculated one from the Materials Project"}, "values": {"unscreened_plasma_energy_of_free_electrons_eV": 4.13, "least_unscreened_plasma_energy_over_polarisations_eV": 3.7, "polarisation_of_plasmon_and_onset": "along c", "lowest_plasmon_eV": 16.68, "interband_onset_eV": null, "reflectance_percent": {"450 nm": 44, "550 nm": 36, "633 nm": 47, "650 nm": 48}, "permittivity_at_633_nm": {"ε1": -1.4, "ε2": 12}, "dip_in_reflectance": {"wavelength_nm": 520, "reflectance_percent": 34}, "interband_ε2": {"0.5 eV": 31, "0.75 eV": 29, "1 eV": 23, "1.25 eV": 26, "1.5 eV": 18, "2 eV": 12, "3 eV": 10, "5 eV": 5.9}, "plasmonic_quality_−ε1/ε2_at_633_nm": 0.11, "colour_CIELAB": {"L*": 69, "a*": 12, "b*": -4, "C*": 13}, "sunlight_absorbed_by_an_opaque_piece_percent": 47, "daylight_through_a_10_nm_film_percent": 41, "width_of_hyperbolic_range_eV": 0.0, "absorption_of_a_small_sphere_in_water_um2_per_um3": {"400 to 700 nm": 18, "700 to 1350 nm": 7.7}, "mean_interband_ε2_from_800_to_2500_nm": 26}, "ground_state": {"method": "r²SCAN", "program": "dft", "energy_above_hull_meV_per_atom": 0, "magnetic_order": "none"}, "notes_on_the_results": {"notes": ["The free electrons' plasma energy is 4.13 eV (3.7 across c and 4.9 along c). The plasmon is given for light polarised along c, where the crystal conducts best. That polarisation's ε₁ first rises through zero at 2.11 eV, but with an ε₂ of 5.8 that is too damped to count as a plasmon. The lowest zero that is sharp, or has little loss, is the plasmon at 16.68 eV.", "Up to 8 eV, the mean ε₂ of the transitions between bands has local peaks of 35 at 0.6 eV and 12 at 3.4 eV. For light polarised along c, the ε₂ of the transitions between bands is already over 1 at 0.3 eV, the lowest energy that is looked at, so no onset is given. A clear window, in which it stays under 1 just above the plasmon, is looked for only where the plasmon lies under 5 eV.", "At 633 nm, by axis, ε is −1.9 + 15i across c and −0.20 + 7.4i along c. Depending on the polarisation, it reflects 51% across c and 38% along c, a contrast of 14 points by the unrounded values.", "Between 0.5 and 5 eV, a small sphere of it in water absorbs with its most prominent peak at 4.48 eV, where its cross-section for each volume is 67 μm² per μm³ and ε is −0.70 + 5.6i for the polarisation that absorbs most. The sphere's plasmon needs ε₁ near −3.5 and a small ε₂.", "From 6.58 eV to 8 eV, the highest that is looked at, ε₁ is negative for one polarisation and positive for another, and that is the widest of several such stretches. But to count as hyperbolic it has to be larger in size than ε₂ in both, and no such range is 0.05 eV wide. Within that stretch it comes nearest at 7.55 eV, where ε is 1.3 + 5.7i across c and −1.2 + 5.6i along c."]}, "run_times": {"this_property": ["r²SCAN single point with independent-particle optics (5 atoms, 864 k-points, 39 empty bands): 3.9 min on 4 vCPUs (Intel Xeon)."]}}